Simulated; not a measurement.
{"formula": "Cu4TiSe4", "space_group": "I-42m", "property": "surface energy and band edges", "of": {"face": "(1 1 2)", "terminations": ["Ti, with 4 Se at 0.81 Å beneath it as cut", "4 Cu, with 4 Se at 0.81 Å beneath it as cut"]}, "method": {"name": "r²SCAN on a slab, with HSE06 for the band edges that are marked so", "program": "dft", "known_error": "In our tests on ten faces, ionisation energies were on average 0.4 eV off in HSE06 and 0.8 in r²SCAN, and up to 1.1 and 1.7 too low (MgO), and seven faces' affinities 0.3 and 0.4 eV off on average, and up to 0.9 and 1.2; the surface energy is untested."}, "notes": ["The band edges are the crystal's own, and leave out the face's states in the gap, which either side may hold.", "The slab's two sides differ, so its energy and stress are their means, and any pair of numbers is in the order of the terminations.", "The slab is bare and stoichiometric. A learned potential (PET-OMat) chose its cut and starting positions, from which r²SCAN relaxed it, with its middle held. A reconstruction may have been missed.", "The remaining notes are on the crystal's structure and ground state.", "r²SCAN puts Cu's and Ag's filled d levels too high, so such a compound's gap is typically 0.6 to 1.1 eV too narrow, and can close."], "caution": "Some of these results are doubtful; see the notes after them.", "values": {"mean_surface_energy_J_per_m2": 0.51, "ionisation_energy_eV": [4.1, 5.27], "electron_affinity_eV": [2.68, 3.85], "ionisation_energy_hse06_eV": [4.54, 5.82], "electron_affinity_hse06_eV": [2.45, 3.72], "empty_surface_states_below_conduction_bottom_eV": 0.79, "mean_tensile_surface_stress_averaged_over_directions_N_per_m": -0.1, "outer_atoms_move_out_from_slab_middle_A": [{"Ti": -0.12}, {"Cu": {"least": -1.66, "greatest": -0.62}}]}, "structure": {"cell": {"a": 5.627, "c": 11.209}, "sites": [["Cu", "4c", 0, 0.5, 0], ["Cu", "4e", 0, 0, 0.2472], ["Ti", "2a", 0, 0, 0], ["Se", "8i", 0.2506, 0.2506, 0.375]], "relaxed_in": "r²SCAN", "starting_structure": "a calculated one, made by putting other elements into a structure from the Materials Project or the Crystallography Open Database and relaxing it with the learned potential PET-OMat", "slab": {"atoms": 54, "thickness_A": 19.5, "surface_cell": {"a": 6.87, "b": 7.96, "gamma": 90.0}}}, "ground_state": {"method": "r²SCAN", "program": "dft", "energy_above_hull_meV_per_atom": 0, "magnetic_order": "none"}, "notes_on_the_results": {"notes": ["Relaxing forms new Cu–Cu bonds of 2.57 Å.", "It moves Cu atoms by up to 1.7 Å, so the values are of a face that has rearranged, and may no longer end as it was cut.", "The surface stress isn't converged with thickness: a thinner slab gives -0.4 N/m.", "The cut breaks 7.3 Cu–Se (2.41 to 2.46 Å) and 1.8 Ti–Se (2.43 Å) bonds per nm², besides 5.5 Cu–Ti (2.77 to 2.81 Å) contacts, for the two new faces together."]}, "run_times": {"this_property": ["The learned potential PET-OMat, first guess at the structure, which DFT may not use (9 atoms): 11 s on 4 vCPUs (Intel Xeon).", "The learned potential PET-OMat, screening and relaxations of candidate slabs, 3 runs (at most 128 atoms): from 44 s (1 face) to 6.4 min (13 faces) on 16 vCPUs (AMD EPYC), summing to 8.6 min.", "r²SCAN single point, 12 runs (cell with vacuum): from 17 s (36 atoms, 9 k-points) to 2.8 min (36 atoms, 80 k-points) on 16 vCPUs (Intel Xeon), summing to 15 min.", "r²SCAN single point, 11 runs: from 25 s (9 atoms, 80 k-points) to 6.1 min (9 atoms, 1,040 k-points) on 4 vCPUs (Intel Xeon), summing to 15 min.", "r²SCAN relaxation in a fixed cell, 8 runs (cell with vacuum): from 18 s (36 atoms, 9 k-points, 2 steps) to 2.4 min (72 atoms, 6 k-points, 5 steps) on 16 vCPUs (Intel Xeon), summing to 9.9 min.", "r²SCAN single point with band energies, 4 runs (cell with vacuum): from 41 s (36 atoms, 16 k-points, bands at 17 k-points) to 4.8 min (72 atoms, 6 k-points, bands at 17 k-points) on 16 vCPUs (Intel Xeon), summing to 11 min.", "r²SCAN single point with band energies (9 atoms, 75 k-points, bands at 1 k-point): 16 s on 4 vCPUs (Intel Xeon).", "HSE06 single point with band energies (9 atoms, 75 k-points, bands at 6 k-points): 43 s on 16 vCPUs (Intel Xeon).", "HSE06 single point, 4 runs (cell with vacuum): from 1.7 min (27 atoms, 9 k-points) to 4.7 min (36 atoms, 9 k-points) on 16 vCPUs (Intel Xeon), summing to 12 min.", "Together these used 16 vCPU-hours.", "These runs were for 5 cuts of its faces together."]}}